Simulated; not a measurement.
{"property": "core-level binding energies and their shifts (XPS)", "surface": "hydroxylated α-Al₂O₃(0001), with 15.3 bridging OH per nm²", "species": "AlMe2(OiPr) (isopropoxodimethylaluminium), adsorbed whole. Its Al is bonded to 1 O of the surface. It accepts 2 hydrogen bonds.", "structure_from": "r²SCAN+rVV10 in our DFT code relaxed it, after a search with a learned potential. It's the lowest structure found in which the adsorbate stays whole, and its reactions, which may lead lower, weren't searched for. In that functional it lies at -2.25 eV from the clean slab and the free adsorbate.", "series": ["Core levels after adsorption of compounds of Al on hydroxylated α-Al₂O₃(0001), with 15.3 bridging OH per nm², changing the ligands", "Core levels after adsorption of the compounds MMe2(OiPr) on hydroxylated α-Al₂O₃(0001), with 15.3 bridging OH per nm², changing the central atom M", "Core levels after adsorption of AlMe2(OiPr) on hydroxylated crystalline oxides, changing the oxide", "Core levels after adsorption of AlMe2(OiPr) on the metals, nitrides and oxides that meet in selective deposition, changing the surface", "Core levels after adsorption of AlMe2(OiPr) on α-Al₂O₃(0001), changing how the surface is ended"], "slab": "The slab was cut from the bulk crystal, with 4 Al–O₃–Al layers, of which the lowest is held. Each outer Al was replaced by three H. Its back is bare and relaxed. Here its cell has 50 Al, 85 O, 34 H and 5 C in all, on 1.37 nm², which makes 0.73 of the added species per nm².", "definition": "A binding energy is the energy that takes one electron out of that atom's core shell, with the other electrons relaxed and the nuclei held, as in the main line of an X-ray photoelectron spectrum (XPS). It counts from the clean face's vacuum level, with the substrate's own lines held where they are on the clean face, as spectra are aligned in practice. A measured spectrum counts from the sample's Fermi level, and so lies several eV lower, so it's the distances between the lines here, the substrate's included, that compare with one. A shift is this line less the other, so that a positive one is a higher binding energy. Its initial-state part is the change in the depth of the shell's Kohn–Sham level without a hole, and its final-state part is the rest, which is negative where the hole is better screened. Satellites, multiplets and vibrations are left out.", "method": "Plane-wave PAW DFT in VASP 6.6.1, in r²SCAN, HSE06 and PBEsol, all on that one structure, with a cutoff of 450 eV, real-space projectors, Gaussian smearing of 0.05 eV, the Γ point, and the Coulomb kernel cut off across the vacuum. The PAW files are Al_GW, O, H and C. Each energy is the difference of two self-consistent total energies, with and without the hole (ΔSCF). The hole is spherical and has no spin, and the rest of the core is frozen. The runs have no spin. The electron leaves the slab. Our own classical correction turns the thin slab, with a hole in every cell, into a thick solid with one hole. It treats the hole as a charge in a layered dielectric (after Komsa and Pasquarello, Phys. Rev. Lett. 110, 095505, 2013), whose permittivity is the slab's own answer to a field in r²SCAN. With a hole the bands' fillings are held, with few or no empty bands, so VASP's warnings of too few bands and of their order are expected. The energy is minimised until a step gains under 3 meV, or for at most 16 steps (twice, if those still gain over 30), in PBEsol from the ground state's orbitals, and then in each other functional from the last one's. That aims at the state which grows out of the ground state, though where the hole pulls an empty level down, electrons can drift into it. Charges are Bader's, from critic2, and count the hole's own. They're only a rough guide to a shift, since a hole makes its atom's basin swell, and the border between two atoms of one element moves easily. So a species' gain of Bader electrons overstates what the hole draws from the slab, most of all where its atom is bonded to the surface. A bond here is a distance within about 0.4 Å of the sum of two covalent radii.", "scale": "The calculation gives only differences, so each functional is made to match one measured line of each element, which no shift depends on: Al 2p3/2 at 72.7 eV from the Fermi level in aluminium (as given by Preobrajenski et al., 2021), with HSE06 made to match r²SCAN on AlCl3 gas instead; O 1s at 539.9 eV in H2O gas (as given by Ozaki et al., 2016); C 1s at 290.84 eV in CH4 gas (as given by Wang and Chong, 2025). ", "known_errors": "Our lab check was on OH, water and small molecules on oxides, half of them on TiO₂. r²SCAN missed 14 measured shifts between two lines of one element in one sample by 0.30 eV on average, or 11% of their mean size (HSE06 by 0.31 eV and PBEsol by 0.29 eV), and by 1.1 at most, and had the right sign in 14 of the 14 of 0.2 eV or more. It missed 4 distances between lines of unlike elements by 0.34 eV on average, or 0.16% (HSE06 by 0.26 eV and PBEsol by 0.53 eV), and by 0.5 at most. That met our own marks. It had no case like this one, with such a species on this sort of substrate, so these values' errors may be larger. The scale of Al is set in a metallic crystal, and carries over to other materials less well. On such scales r²SCAN's binding energies of gases were off from measurements by -0.1 to +0.1 eV for Sn, -1.2 to -0.3 eV for Ti, -1.1 to -0.3 eV for Cr, +0.3 to +0.4 eV for Fe and +0.2 to +0.9 eV for Co (at most 0.3%), and no other element was tested. A distance between such a line and another element's has that error too, and shifts between like compounds should be surer. On the molecules by which we chose the PAW files, r²SCAN's shifts differed on average from those of all-electron PySCF, whose whole core relaxes, by 0.15 eV for Al (6%; 6 molecules; 0.09 eV in the final-state part alone), 0.03 eV for O (2%; 8 molecules; 0.05 eV in the final-state part alone) and 0.05 eV for C (1%; 10 molecules; 0.03 eV in the final-state part alone). In tests on a few insulators and semiconductors, a line moved by 0.03 eV on average and 0.16 at most with the holes twice as far apart, at the same coverage (21 holes, in PBEsol); by 0.03 eV on average and 0.10 at most with a thicker slab (9 holes, in PBEsol); by 0.01 eV on average and 0.08 at most with a finer k-mesh (15 holes, in PBEsol); by 0.03 eV on average and 0.13 at most with a cutoff of 600 eV and exact projectors (9 holes, in r²SCAN). Between our thin slabs of one compound, the distance of the substrate's own lines from each other varies by up to about 0.4 eV (0.7 in SrTiO₃). No shift of a surface species from a free molecule was checked against measurements, and such a one also has the error of the face's vacuum level. The lines are for this coverage, and include the field of the species in the other cells. In three PBEsol tests outside metals, a quarter of the coverage moved a line by 0.14 to 0.37 eV, or 14 to 27% of the species' change to the vacuum level. A line also depends on its structure: bonds 0.02 Å shorter moved one molecule's Hf 4f by 0.22 eV.", "substrate": {"about": "Its own lines are of a hole on one atom near the clean slab's middle, which is only 4 Å under its outermost atoms, moved by their initial-state shifts to the mean of that element's atoms there.", "binding_energy_eV": {"Al 2p3/2": {"r²SCAN": 77.52, "HSE06": 77.42, "PBEsol": 77.28}, "O 1s": {"r²SCAN": 534.24, "HSE06": 534.16, "PBEsol": 534.34}}, "standard_deviation_of_those_atoms'_levels_in_r²SCAN_eV": {"Al": 0.13, "O": 0.04}, "electronic_permittivity_in_the_slab's_middle_in_r²SCAN": 3.1, "change_of_the_vacuum_level_from_the_clean_face's_in_r²SCAN_eV": 0.72}, "lines": [{"line": "Al 2p3/2", "atom": "Al1", "which_is": "Al in AlMe2(OiPr), bonded to O and 2 C, and to O of the surface", "atoms_like_it_with_itself": 1, "bond_lengths_ang": {"O": [1.78], "C": [1.97, 1.98], "surface O": [1.91]}, "height_over_the_clean_face's_outermost_heavy_atom_ang": 2.0, "binding_energy_eV": {"r²SCAN": 77.22, "HSE06": 77.14, "PBEsol": 77.13}, "shifts": [{"from": "the substrate's own line", "eV": {"r²SCAN": -0.3, "HSE06": -0.28, "PBEsol": -0.15}, "initial-state_part_in_r²SCAN_eV": -0.52, "final-state_part_in_r²SCAN_eV": 0.22}, {"from": "free AlMe2(OiPr)'s Al bonded to O and 2 C", "eV": {"r²SCAN": -2.22, "HSE06": -2.29, "PBEsol": -2.24}, "initial-state_part_in_r²SCAN_eV": -1.24, "final-state_part_in_r²SCAN_eV": -0.98}], "in_r²SCAN": {"bader_charge_without_and_with_the_hole_e": [2.37, 2.59], "species'_gain_of_bader_electrons_with_the_hole": 0.16, "correction_for_the_hole's_images_already_included_eV": 2.52}}, {"line": "O 1s", "atom": "O2", "which_is": "O in AlMe2(OiPr), bonded to C and Al", "atoms_like_it_with_itself": 1, "bond_lengths_ang": {"C": [1.42], "Al": [1.78]}, "hydrogen_bonds": ["accepted from O, 1.65 Å from the H", "accepted from O, 1.82 Å from the H"], "height_over_the_clean_face's_outermost_heavy_atom_ang": 2.2, "binding_energy_eV": {"r²SCAN": 535.26, "HSE06": 535.17, "PBEsol": 535.41}, "shifts": [{"from": "the substrate's own line", "eV": {"r²SCAN": 1.02, "HSE06": 1.02, "PBEsol": 1.07}, "initial-state_part_in_r²SCAN_eV": 0.69, "final-state_part_in_r²SCAN_eV": 0.33}, {"from": "free AlMe2(OiPr)'s O bonded to C and Al", "eV": {"r²SCAN": -1.54, "HSE06": -1.57, "PBEsol": -1.51}, "initial-state_part_in_r²SCAN_eV": -0.63, "final-state_part_in_r²SCAN_eV": -0.91}], "in_r²SCAN": {"bader_charge_without_and_with_the_hole_e": [-1.37, -0.79], "species'_gain_of_bader_electrons_with_the_hole": 0.12, "correction_for_the_hole's_images_already_included_eV": 2.55}}, {"line": "C 1s", "atom": "C3", "which_is": "C in AlMe2(OiPr), bonded to 3 H and Al", "atoms_like_it_with_itself": 2, "bond_lengths_ang": {"H": [1.09, 1.1, 1.1], "Al": [1.97]}, "height_over_the_clean_face's_outermost_heavy_atom_ang": 2.8, "binding_energy_eV": {"r²SCAN": 287.44, "HSE06": 287.44, "PBEsol": 287.54}, "shifts": [{"from": "free AlMe2(OiPr)'s C bonded to 3 H and Al", "eV": {"r²SCAN": -2.14, "HSE06": -2.18, "PBEsol": -2.14}, "initial-state_part_in_r²SCAN_eV": -1.26, "final-state_part_in_r²SCAN_eV": -0.88}], "in_r²SCAN": {"bader_charge_without_and_with_the_hole_e": [-0.7, -1.34], "species'_gain_of_bader_electrons_with_the_hole": 0.08, "range_of_the_like_atoms'_initial-state_shifts_from_this_one_eV": [0.0, 0.08], "correction_for_the_hole's_images_already_included_eV": 2.58}}, {"line": "C 1s", "atom": "C4", "which_is": "C in AlMe2(OiPr), bonded to H, O and 2 C", "atoms_like_it_with_itself": 1, "bond_lengths_ang": {"H": [1.1], "O": [1.42], "C": [1.52, 1.52]}, "height_over_the_clean_face's_outermost_heavy_atom_ang": 3.4, "binding_energy_eV": {"r²SCAN": 290.53, "HSE06": 290.54, "PBEsol": 290.57}, "shifts": [{"from": "free AlMe2(OiPr)'s C bonded to H, O and 2 C", "eV": {"r²SCAN": -1.37, "HSE06": -1.4, "PBEsol": -1.37}, "initial-state_part_in_r²SCAN_eV": -0.59, "final-state_part_in_r²SCAN_eV": -0.78}], "in_r²SCAN": {"bader_charge_without_and_with_the_hole_e": [0.6, -0.53], "species'_gain_of_bader_electrons_with_the_hole": 0.09, "correction_for_the_hole's_images_already_included_eV": 2.65}}, {"line": "C 1s", "atom": "C5", "which_is": "C in AlMe2(OiPr), bonded to 3 H and C", "atoms_like_it_with_itself": 2, "bond_lengths_ang": {"H": [1.09, 1.09, 1.09], "C": [1.52]}, "height_over_the_clean_face's_outermost_heavy_atom_ang": 3.5, "binding_energy_eV": {"r²SCAN": 288.93, "HSE06": 288.92, "PBEsol": 288.95}, "shifts": [{"from": "free AlMe2(OiPr)'s C bonded to 3 H and C", "eV": {"r²SCAN": -1.36, "HSE06": -1.38, "PBEsol": -1.37}, "initial-state_part_in_r²SCAN_eV": -0.6, "final-state_part_in_r²SCAN_eV": -0.76}], "in_r²SCAN": {"bader_charge_without_and_with_the_hole_e": [0.01, -1.08], "species'_gain_of_bader_electrons_with_the_hole": 0.06, "correction_for_the_hole's_images_already_included_eV": 2.68}}, {"line": "O 1s", "atom": "O6", "which_is": "surface O bonded to H and 2 Al, and to Al of the species", "atoms_like_it_with_itself": 1, "bond_lengths_ang": {"H": [0.99], "Al": [1.91, 2.14], "species Al": [1.91]}, "hydrogen_bonds": ["donated to O, 1.97 Å from the H", "donated to O, 2.09 Å from the H"], "height_over_the_clean_face's_outermost_heavy_atom_ang": 0.1, "binding_energy_eV": {"r²SCAN": 536.46, "HSE06": 536.37, "PBEsol": 536.41}, "shifts": [{"from": "the substrate's own line", "eV": {"r²SCAN": 2.22, "HSE06": 2.22, "PBEsol": 2.07}, "initial-state_part_in_r²SCAN_eV": 1.72, "final-state_part_in_r²SCAN_eV": 0.5}], "in_r²SCAN": {"bader_charge_without_and_with_the_hole_e": [-1.56, -0.96], "correction_for_the_hole's_images_already_included_eV": 2.3}}], "agreement_of_the_functionals": {"shifts_whose_sign_they_agree_on": 8, "shifts_whose_sign_they_disagree_on": 0, "their_mean_span": "0.07 eV, or 5% of the shifts' mean size"}, "clean_face's_top_atoms'_binding_energies_in_r²SCAN_eV": ["O bonded to H and 2 Al, 0.0 Å deep: 535.89", "Al bonded to 6 O, 0.9 Å deep: 77.47", "Al bonded to 6 O, 1.2 Å deep: 77.80", "O bonded to 4 Al, 2.2 Å deep: 534.48"], "structure": {"about": "In Å, with z along the outward normal. The atoms with lines are numbered, and the rest of the species and the slab's nearest atoms follow.", "cell_ang": [[12.576, 0.0, 0.0], [-6.288, 10.891, 0.0], [0.0, 0.0, 22.0]], "atoms": ["Al1 0.00 0.00 0.00", "O2 -1.51 0.94 0.16", "C3 1.57 0.89 0.80", "C4 -2.25 1.17 1.35", "C5 -2.56 2.65 1.46", "O6 0.08 0.16 -1.90", "H 2.41 0.19 0.88", "H 1.33 1.17 1.83", "H 1.96 1.79 0.31", "C -0.29 -1.79 0.79", "H -1.26 -2.24 0.57", "H -0.25 -1.67 1.88", "H 0.49 -2.53 0.56", "C -3.52 0.33 1.33", "H -4.09 0.45 2.24", "H -3.27 -0.73 1.22", "H -4.14 0.63 0.48", "H -1.64 0.87 2.22", "H -1.65 3.24 1.44", "H -3.19 2.97 0.62", "H -3.10 2.87 2.39", "H 0.85 0.76 -2.04", "H -1.57 1.94 -1.16", "H -2.41 0.10 -1.18", "Al 0.42 -1.41 -2.95", "H -0.44 -2.71 -1.19", "H 1.16 3.02 -1.16", "Al -1.44 0.72 -3.29", "H 3.01 0.37 -1.20", "H -3.00 3.71 -1.78", "O -1.71 2.23 -2.09", "H -4.84 -1.23 -1.20", "O 1.95 -1.71 -2.02", "O -2.54 -0.24 -2.08", "O -0.97 -0.88 -4.16", "O -0.72 -2.50 -2.08", "O -4.51 1.67 -2.02", "O 1.50 -0.40 -4.17", "O 2.82 0.66 -2.09", "O 1.01 2.84 -2.09", "H -3.67 2.15 -2.03", "O -0.23 1.84 -4.16", "H 2.38 -2.53 -1.76", "H -2.85 -2.34 -2.00", "H -1.47 -4.72 -1.17"]}, "run_times": ["the ground state of a slab in VASP, in PBEsol and then r²SCAN and then HSE06, with its answer to a field (174 atoms): 2,250 s on 16 vCPUs (AMD EPYC).", "a core hole of a slab in VASP, in PBEsol and then r²SCAN and then HSE06, 6 runs (174 atoms): 1,005 to 1,666 s each on 16 vCPUs (AMD EPYC, Intel Xeon)."]}